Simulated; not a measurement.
{"formula": "ScZn2Sn", "space_group": "P4/mmm", "property": "vacancy", "of": {"defect": "Sc vacancy", "charge": 0}, "method": {"name": "r²SCAN supercell, relaxed in a fixed cell", "program": "dft", "known_error": "In 25 pure metals the vacancy's energy was 0.3 eV from the measured one on average and up to 1.1 eV off; no alloy or metallic compound was checked, and of magnetic compounds only two oxides, whose O vacancies were 0.3 and 0.9 eV too high."}, "notes": ["It is in a supercell of 48 atoms that repeats every 10.2 Å.", "In the compound the chemical potential of Sc is at most its element's, and wherever it is lower, the vacancy costs less by as much.", "The values leave out spin–orbit coupling.", "The remaining notes are on the crystal's structure and ground state.", "r²SCAN puts grey tin, the reference for Sn, about 0.1 eV per atom too far below white tin, the metal (against the real difference in Mehl et al., arXiv:2010.07168). So a metal's formation energy can be about 0.1 eV too high for each Sn atom, as our fit to measured intermetallics also finds, with a wide scatter. That changes its energy above the hull only where elemental Sn is a competing phase."], "caution": "Some of these results are doubtful; see the notes after them.", "values": {"formation_energy_with_its_atom_put_in_its_element_eV": 2.36, "the_same_with_no_atom_moved_eV": 2.69, "element_as": "hcp Sc (space group P6_3/mmc, ferromagnetic in r²SCAN, unlike the real metal; the moments lower that metal by about 40 meV per Sc atom)", "change_of_net_moment_muB": 0.0}, "structure": {"cell": {"a": 4.158, "c": 4.221}, "sites": [["Sc", "1a", 0, 0, 0], ["Zn", "2e", 0, 0.5, 0.5], ["Sn", "1c", 0.5, 0.5, 0]], "relaxed_in": "r²SCAN", "starting_structure": "a calculated one, made by putting other elements into a structure from the Materials Project or the Crystallography Open Database and relaxing it with the learned potential PET-OMat"}, "ground_state": {"method": "r²SCAN", "program": "dft", "energy_above_hull_meV_per_atom": 13, "magnetic_order": "none"}, "notes_on_the_results": {"notes": ["The energy with no atom moved is rough, since it adds the gain by relaxing as found on the relaxation's coarser k-points.", "Relaxing moves the nearest atoms: 4 Sn by 0.10 Å inwards; 8 Zn by 0.11 Å inwards on average.", "The final run's finer k-points raised the vacancy's energy by 0.11 eV, which is included. A learned potential (PET-OMat) gave DFT its first guess, and found no other low minimum by pushing the atoms around this vacancy."]}, "run_times": {"this_property": ["The learned potential PET-OMat, relaxations of a supercell with a vacancy (47 atoms, 1 defect position): 25 s on 16 vCPUs (AMD EPYC).", "r²SCAN relaxation in a fixed cell, 2 runs (3×3×3 k-mesh, 4 steps): 31 s (47 atoms) and 33 s (48 atoms) on 16 vCPUs.", "r²SCAN single point, 4 runs (47 atoms): from 20 s (3×3×3 k-mesh) to 94 s (180 k-points) on 16 vCPUs (AMD EPYC), summing to 3.0 min.", "r²SCAN single point, 2 runs (4 atoms): 8 s (324 k-points) and 34 s (2,160 k-points) on 4 vCPUs (AMD EPYC).", "Together these used 75 vCPU-minutes.", "Its runs, timed or not, include those on the perfect crystal, but not any shared ones behind its element's energy."]}}